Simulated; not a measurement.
{"formula": "LiSbO2", "space_group": "P2_1/c", "property": "effective masses", "method": {"name": "r²SCAN+rVV10 without spin–orbit coupling or phonons, as the bare bands' conductivity masses, averaged over each edge's carriers at 300 K", "program": "The DFT code and BoltzTraP2 26.3.1", "known_error": "We have no test on bands as narrow as its holes', whose masses depend strongly on the functional, and whose real carriers often hop as small polarons, while in our tests the electrons' masses of 12 semiconductors were 8% off HSE06's."}, "notes": ["The layers lie in the ac plane.", "A carrier's mass is the harmonic mean over directions.", "The distance to the next band is the least at one k-point, among the states within 0.1 eV of the edge.", "Coordinates of k are in the reciprocal axes of the conventional cell.", "The remaining notes are on the crystal's structure and ground state.", "The gap in r²SCAN+rVV10 is typically 20 to 30% too narrow, by our tests."], "caution": "The crystal's structure or ground state is in some doubt; see the notes after the results.", "values": {"electron_mass_mₑ": 1.1, "electron_masses_by_direction_mₑ": {"at 2° from a": 0.57, "at 2° from the normal to the ab plane": 1.1, "along b": 22}, "electron_mass_within_layers_mₑ": 0.75, "electron_density_of_states_mass_mₑ": 3.4, "effective_density_of_conduction_states_at_300_K_per_cm3": 1.6e+20, "conduction_bottom_at": "near k = (0.36, 0, −0.43)", "distance_to_the_next_conduction_band_eV": 0.0, "hole_mass_mₑ": 4.4, "hole_masses_by_direction_mₑ": {"along b": 2.4, "along a": 5.8, "along c": 12}, "hole_mass_within_layers_mₑ": 7.9, "hole_density_of_states_mass_mₑ": 9.6, "effective_density_of_valence_states_at_300_K_per_cm3": 7.5e+20, "valence_top_at": "near k = (0.01, 0, −0.32)", "distance_to_the_next_valence_band_eV": 0.0}, "structure": {"cell": {"a": 4.866, "b": 17.654, "c": 5.507, "beta": 90.03}, "sites": [["Li", "4e", 0.2293, 0.2131, 0.4325], ["Li", "4e", 0.2705, 0.7132, 0.4057], ["Sb", "4e", 0.2482, 0.5981, 0.9536], ["Sb", "4e", 0.252, 0.0983, -0.0199], ["O", "4e", 0.1423, 0.6181, 0.607], ["O", "4e", 0.1677, 0.6963, 0.0708], ["O", "4e", 0.3324, 0.1964, 0.0976], ["O", "4e", 0.3576, 0.118, 0.6336]], "relaxed_in": "r²SCAN+rVV10", "starting_structure": "a calculated one from the Materials Project"}, "ground_state": {"method": "r²SCAN+rVV10", "program": "dft", "energy_above_hull_meV_per_atom": 7, "magnetic_order": "none"}, "notes_on_the_results": {"notes": ["The remaining notes are on the crystal's structure and ground state.", "Learned potentials relaxed some other structures of this formula and put them higher, and DFT didn't calculate them, so one may still be lower."]}, "run_times": {"this_property": ["r²SCAN+rVV10 single point with band energies, 7 runs (32 atoms, 18 k-points): from 10 s (bands at 2 k-points) to 79 s (bands at 320 k-points) on 16 vCPUs (AMD EPYC), summing to 5.3 min.", "BoltzTraP2, band interpolation and Boltzmann transport (32 atoms, 16 bands, 784 irreducible k-points): 20 s on 4 vCPUs (Intel Xeon).", "Together these used 86 vCPU-minutes."]}}